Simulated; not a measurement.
{"formula": "MnTi2O4", "space_group": "I4_1/a", "property": "surface energy and band edges", "of": {"face": "(1 0 1)", "terminations": ["Ti, with Mn at 0.63 Å beneath it as cut", "Mn, with O at 0.61 Å beneath it as cut"]}, "method": {"name": "r²SCAN+U (U = 1.7 eV on Mn and 1.4 eV on Ti) on a slab", "program": "dft"}, "notes": ["The cut breaks 9.2 Ti–O (2.00 to 2.11 Å) and 6.1 Mn–O (2.06 Å) bonds per nm², for the two new faces together.", "The slab's two sides differ, so its energy and stress are their means, and any pair of numbers is in the order of the terminations.", "With a U, the d or f electrons at a face may have several states, and no other was sought.", "The slab is bare and stoichiometric. A learned potential (PET-OMat) chose its cut.", "The remaining notes are on the crystal's structure and ground state.", "In our tests on oxides, the gap in r²SCAN with a U missed measured ones by 0.5 eV on average, and was about as often too wide as too narrow.", "r²SCAN+U can choose the wrong magnetic order, or give one to a crystal that really has none.", "With a U, an order of the d orbitals can distort a crystal far more than it really does."], "caution": "Some of these results are doubtful; see the notes after them.", "structure": {"origin_choice": 2, "cell": {"a": 6.106, "c": 8.739}, "sites": [["Mn", "4a", 0, 0.25, 0.125], ["Ti", "8d", 0, 0, 0.5], ["O", "16f", 0.0119, 0.026, 0.7404]], "relaxed_in": "r²SCAN+U (U = 1.7 eV on Mn and 1.4 eV on Ti)", "starting_structure": "a calculated one from the Materials Project", "slab": {"atoms": 56, "thickness_A": 20.0, "surface_cell": {"a": 6.11, "b": 6.14, "gamma": 60.2}}}, "values": {"mean_surface_energy_J_per_m2": null, "ionisation_energy_eV": null, "electron_affinity_eV": null}, "ground_state": {"method": "r²SCAN+U", "program": "dft", "energy_above_hull_meV_per_atom": 0, "magnetic_order": "ferrimagnetic", "kind_of_order_is_decided_in_this_method": false}, "notes_on_the_results": {"notes": ["As cut, the slab has an electric field inside, from a polar cut or from charge that passes between its sides, and it wasn't relaxed. Another termination of this face needn't have one. Such a field tilts a slab's levels, and makes its energy depend on its thickness. So its figures are unreliable, and none is given as a value.", "The remaining notes are on the crystal's structure and ground state.", "The crystal's relaxation began in space group Fd-3m with 14 atoms in the primitive cell, and didn't keep that symmetry.", "The lowest calculated mixture of competing phases rests on the fitted energy of Mn, with which that metal's compounds are usually off by 0.1 eV for each of its atoms, and seldom by over 0.3. Alloys and other metal-rich compounds of Mn are left out in r²SCAN+U, and one of them might lower the mixture.", "The magnetic order is undecided, since the lowest states are too close to rank with confidence.", "The gap depends on the order: in r²SCAN+U and on the same k-points, another state, with opposed spins and no net moment, has a gap that is 0.29 eV wider."], "on_the_method": {"known_error": "None applies, since it gives no value."}}, "run_times": {"this_property": ["The learned potential PET-OMat, first guess at the structure, which DFT may not use (14 atoms): 7 s on 4 vCPUs (Intel Xeon).", "The learned potential PET-OMat, screening and relaxations of candidate slabs, 3 runs (at most 96 atoms): from 98 s (1 face) to 5.7 min (13 faces) on 16 vCPUs (AMD EPYC), summing to 10 min.", "r²SCAN+U single point, 30 runs (spin-polarised): from 16 s (14 atoms, 200 k-points) to 51 min (140 atoms, 16 k-points, cell with vacuum) on 16 vCPUs, summing to 2.9 h.", "r²SCAN+U single point (140 atoms, 49 k-points, spin-polarised, cell with vacuum): 24 min on 32 vCPUs (AMD EPYC).", "r²SCAN+U relaxation in a fixed cell, 15 runs (spin-polarised): from 49 s (14 atoms, 200 k-points, 6 steps) to 37 min (112 atoms, 12 k-points, cell with vacuum, 16 steps) on 16 vCPUs (AMD EPYC), summing to 2.7 h.", "r²SCAN+U single point with band energies, 6 runs (spin-polarised): from 12 s (14 atoms, 5×5×5 k-mesh, bands at 1 k-point) to 16 min (140 atoms, 16 k-points, bands at 20 k-points, cell with vacuum) on 16 vCPUs (AMD EPYC), summing to 51 min.", "r²SCAN+U single point with band energies (14 atoms, 48 k-points, bands at 1 k-point, spin-polarised): 18 s on 4 vCPUs (AMD EPYC).", "HSE06 single point (14 atoms, 48 k-points, spin-polarised): 50 s on 16 vCPUs (AMD EPYC).", "HSE06 single point, with its SCF unconverged, 2 runs (42 atoms, 9 k-points, spin-polarised, cell with vacuum): 5.5 min each on 16 vCPUs (AMD EPYC).", "HSE06 single point, with its SCF unconverged, 3 runs (84 atoms, spin-polarised, cell with vacuum): from 14 min to 18 min (both of those: 4 k-points) on 32 vCPUs (AMD EPYC), summing to 45 min.", "HSE06 single point, 2 runs (42 atoms, 9 k-points, spin-polarised, cell with vacuum): 75 to 90 min each on 16 vCPUs (AMD EPYC).", "HSE06 single point, 2 runs (84 atoms, 4 k-points, spin-polarised, cell with vacuum): 4.1 to 4.5 h each on 32 vCPUs (AMD EPYC).", "HSE06 single point, unfinished (84 atoms, 6 k-points, spin-polarised, cell with vacuum): 5.0 h on 32 vCPUs (AMD EPYC).", "Together these used 627 vCPU-hours.", "These runs were for 6 cuts of its faces together."]}}